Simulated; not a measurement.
{"material": "amorphous SiO₂/largely crystalline HfO₂ with an oxide layer of 50% Eu and 50% Nb", "family": "dipole layers between amorphous silica and largely crystalline hafnia", "design": {"dopant": "Eu", "codopant": "Nb", "share": 50}, "added_cations_1e14_per_cm2": {"Eu": 3.63, "Nb": 3.63}, "method": "Learned potentials made this structure. NEP89 quenched the two films, and PET-MAD relaxed them, and then, with every mass set to 25 u, melted the middle of the stack at 5000 K, held it at 3200 K for 4.5 ps, cooled it to 1400 K in 9 ps and then to 100 K, and relaxed it. r²SCAN in VASP at 420 eV (PAW, Γ point, dipole correction) then relaxed it for up to 12 steps, towards 0.12 eV/Å. Atoms tagged 0 stayed where the potentials put them, and those tagged 2 moved as one body. A threshold shift is the vacuum step of a blank, which is the same stack with a layer of HfO₂, less this stack's. The learned potential is poor for open 4f shells, so it melted Y in place of Eu, and only the DFT relaxation tells the two apart. There Eu is trivalent, with its 4f electrons held in the core, so their levels are left out of the gap. Our DFT code has no PAW file of Eu, Gd or Yb with 4f in the core, so VASP calculated these cells. The undoped ones are our DFT code's.", "check_against_measurements": "This method missed its check: for six elements, differences between mean shifts were 0.32 V off, where 0.25 was allowed and predicting no change gives 0.44. That supports a large change's direction, and not its size. The other quantities are unchecked. No measured shift was compared for Eu. No measured shift was compared for Nb.", "limits": "There is no silicon channel, gate metal or fixed charge, and the layer was put at the interface by hand. The potentials have no explicit long-range electrostatics. PET-MAD's energies favour large dipoles more than r²SCAN's do, so it probably exaggerates differences between layers. The slab's free faces can set its gap. The melt's height is fixed by an assumed volume for each oxide, which the added thickness mostly repeats.", "note": "This is one small glass. Its step scatters from glass to glass by 0.6 to 1.2 V, depending on the layer, so only the mean of many is a prediction. A state's shares are of its weight inside VASP's PAW spheres, and another division would give other shares.", "zero_of_the_shifts": "The blank only adds HfO₂ to HfO₂, which should shift nothing, yet its vacuum step lies 0.26 ± 0.05 V from that of the stack with no layer, for an unknown cause. So the zero of these shifts is unsure by about that much, and those from the blank were mostly more negative than the measured ones. This layer's mean shift is negative from the blank and positive from the stack with no layer, so the calculation doesn't show which way it moves a threshold.", "threshold_shift_of_all_cells_V": {"mean": -0.213, "standard_error": 0.067, "cells": 127, "mean_from_the_stack_with_no_layer": 0.052}, "r2SCAN": {"vacuum_step_hafnia_less_silica_eV": -1.538, "slab_gap_eV": 3.278, "highest_filled_state_shares": {"O": 0.88, "Si": 0.0, "Hf": 0.07, "Nb": 0.01, "Eu": 0.05}, "lowest_empty_state_shares": {"O": 0.14, "Si": 0.0, "Hf": 0.04, "Nb": 0.81, "Eu": 0.02}, "threshold_shift_V": -0.32, "largest_force_left_eV_per_angstrom": 0.198, "dopants": {"Eu": {"effective_coordination_number": 5.97, "oxygen_bond_angstrom": 2.34, "share_of_its_oxygens_on_Si": 0.25, "share_of_its_oxygens_on_Hf": 0.75}, "Nb": {"effective_coordination_number": 4.4, "oxygen_bond_angstrom": 1.919, "share_of_its_oxygens_on_Si": 0.06, "share_of_its_oxygens_on_Hf": 0.71}}, "Si_O_Si_bridges": 45, "oxygens_on_one_Si": 6, "O_O_bonds": 0}, "structure_from_the_learned_potentials": {"cell_angstrom": [10.5, 10.5, 30.0], "elements": "O O Si O Si O O O O O Si Si O O O O O O O Si O O Si O O O O O Si O O O O Si O Si O Si O O Si O O O Si O O O Si O Si Si Si Si Si O O O O O O O O O Si Si Si Si O Si O Si Hf O O O Hf Hf O O O O O O Hf Hf O O O O O O O O O O O O O O O Hf Hf O O Hf Hf O O Hf Hf O O O Hf O O Hf Hf Hf O Hf O O O O O Hf O O Hf Hf O Hf O O O O Hf Hf O O Hf Hf O O O O O O O O O Nb O O Nb O Eu O Eu Nb O O Eu O Nb Eu", "tags": "000100110111100000111011001101010000010101100100101111111100111110000000112212212121222121111221222222112111122221221122112121122211211112121112111111111111111111111111", "positions_angstrom": [[3.497, 2.172, 6.451], [4.709, 10.22, 8.778], [0.591, 2.062, 8.813], [7.366, 2.51, 9.533], [2.102, 1.363, 6.462], [1.678, 7.81, 5.354], [0.709, 2.06, 10.566], [2.921, 3.575, 11.547], [9.574, 1.588, 8.47], [8.8, 0.508, 10.623], [6.766, 3.955, 9.918], [8.63, 5.701, 11.722], [5.453, 3.924, 10.874], [1.025, 2.388, 5.796], [9.637, 4.157, 6.544], [4.038, 8.484, 6.006], [7.383, 0.137, 8.42], [5.687, 0.768, 6.611], [3.948, 9.406, 12.291], [4.163, 4.627, 11.568], [9.706, 6.434, 10.746], [10.448, 8.305, 9.086], [4.51, 1.023, 9.728], [7.927, 4.608, 10.795], [1.365, 6.654, 7.734], [8.922, 6.267, 8.165], [7.881, 8.089, 9.947], [2.442, 7.955, 9.998], [2.509, 8.99, 6.112], [0.379, 10.492, 12.103], [2.26, 10.498, 5.586], [3.015, 1.286, 10.253], [4.19, 7.248, 8.382], [8.236, 1.189, 9.288], [9.948, 6.637, 5.819], [6.011, 10.142, 7.753], [7.526, 5.428, 6.125], [3.946, 7.247, 9.968], [5.747, 3.474, 6.526], [5.178, 0.898, 13.541], [4.978, 2.168, 7.066], [7.494, 6.807, 12.164], [9.331, 4.918, 12.95], [4.911, 2.234, 8.709], [9.001, 5.64, 6.673], [6.622, 9.323, 12.17], [5.216, 6.1, 6.486], [1.629, 1.094, 8.01], [9.812, 3.42, 13.401], [0.963, 3.523, 8.173], [5.28, 10.29, 12.284], [9.219, 7.278, 9.432], [3.693, 1.257, 14.122], [2.295, 2.116, 11.449], [6.843, 8.004, 11.232], [5.361, 7.69, 10.632], [4.479, 5.162, 13.079], [0.884, 3.028, 13.389], [6.573, 4.87, 8.579], [2.074, 9.091, 7.664], [8.407, 5.839, 17.048], [5.459, 0.817, 11.002], [9.169, 2.289, 12.386], [2.659, 1.255, 12.779], [9.922, 1.108, 11.598], [6.244, 4.941, 6.972], [4.938, 7.596, 7.014], [1.471, 7.997, 8.66], [6.199, 8.6, 7.286], [1.042, 6.544, 6.135], [1.518, 5.007, 5.851], [0.704, 3.779, 6.571], [9.671, 9.155, 20.441], [4.551, 5.085, 21.072], [6.374, 6.479, 22.831], [9.874, 3.956, 22.641], [6.269, 4.106, 20.527], [8.124, 5.364, 23.123], [8.12, 9.243, 24.577], [8.185, 10.391, 21.019], [6.374, 3.955, 22.64], [8.204, 4.937, 20.903], [2.874, 6.479, 22.833], [6.972, 7.722, 18.044], [4.624, 5.365, 23.123], [1.122, 0.116, 23.109], [8.127, 6.804, 24.643], [3.142, 10.446, 14.916], [9.873, 1.236, 22.823], [2.692, 10.44, 18.971], [6.378, 5.392, 19.038], [4.852, 8.081, 20.228], [0.932, 7.71, 13.941], [4.621, 9.244, 24.581], [4.624, 6.803, 24.646], [7.887, 7.906, 20.484], [6.371, 9.207, 22.628], [4.622, 3.99, 24.592], [9.874, 6.482, 22.821], [4.622, 1.548, 24.638], [9.874, 9.21, 22.626], [6.375, 7.954, 24.214], [1.151, 6.19, 19.013], [4.664, 10.467, 21.043], [2.874, 9.205, 22.627], [7.728, 7.58, 16.282], [10.064, 3.701, 20.522], [4.236, 8.528, 17.328], [10.085, 7.398, 19.457], [1.123, 5.364, 23.122], [9.874, 7.952, 24.208], [1.124, 3.99, 24.594], [1.123, 1.548, 24.64], [6.933, 2.343, 20.106], [2.874, 7.953, 24.214], [2.873, 1.231, 22.822], [1.417, 6.256, 17.02], [0.92, 2.166, 15.36], [9.874, 2.698, 24.221], [6.373, 2.697, 24.22], [1.181, 5.074, 20.911], [0.814, 1.073, 18.856], [8.122, 3.99, 24.596], [9.672, 2.28, 19.274], [2.872, 3.955, 22.638], [2.436, 7.551, 19.595], [1.495, 9.22, 16.63], [4.622, 0.115, 23.108], [1.119, 6.803, 24.644], [6.373, 1.231, 22.825], [3.383, 10.232, 17.038], [3.012, 3.84, 20.473], [8.123, 1.548, 24.642], [3.077, 9.241, 20.489], [0.999, 10.164, 20.878], [10.018, 1.43, 16.92], [10.052, 9.966, 18.556], [1.122, 9.243, 24.58], [8.19, 6.361, 19.126], [8.123, 0.118, 23.108], [1.046, 3.668, 16.59], [8.086, 9.681, 16.092], [6.4, 9.347, 20.459], [2.873, 2.697, 24.218], [2.849, 4.918, 18.798], [3.646, 5.805, 10.609], [4.565, 2.99, 19.389], [9.905, 4.898, 18.927], [3.214, 2.545, 14.964], [6.238, 7.029, 15.022], [6.504, 10.431, 18.766], [1.474, 2.542, 20.216], [4.616, 1.384, 17.225], [6.11, 1.707, 18.483], [3.221, 7.295, 14.932], [1.973, 1.413, 17.164], [9.84, 10.071, 16.428], [9.819, 7.942, 16.147], [4.588, 6.798, 18.525], [9.452, 3.125, 14.946], [9.209, 3.615, 17.142], [4.607, 6.151, 14.774], [0.208, 0.158, 14.86], [4.435, 5.156, 16.301], [3.284, 3.334, 17.116], [7.235, 2.583, 17.375], [1.188, 7.601, 15.764], [1.94, 9.462, 13.147]]}, "structure_after_r2SCAN": {"cell_angstrom": [10.5, 10.5, 30.0], "elements": "O O Si O Si O O O O O Si Si O O O O O O O Si O O Si O O O O O Si O O O O Si O Si O Si O O Si O O O Si O O O Si O Si Si Si Si Si O O O O O O O O O Si Si Si Si O Si O Si Hf O O O Hf Hf O O O O O O Hf Hf O O O O O O O O O O O O O O O Hf Hf O O Hf Hf O O Hf Hf O O O Hf O O Hf Hf Hf O Hf O O O O O Hf O O Hf Hf O Hf O O O O Hf Hf O O Hf Hf O O O O O O O O O Nb O O Nb O Eu O Eu Nb O O Eu O Nb Eu", "tags": "000100110111100000111011001101010000010101100100101111111100111110000000112212212121222121111221222222112111122221221122112121122211211112121112111111111111111111111111", "positions_angstrom": [[3.497, 2.172, 6.451], [4.709, 10.22, 8.778], [0.591, 2.062, 8.813], [7.366, 2.499, 9.503], [2.102, 1.363, 6.462], [1.678, 7.81, 5.354], [0.656, 2.012, 10.499], [3.126, 3.527, 11.638], [9.574, 1.588, 8.47], [8.799, 0.451, 10.593], [6.849, 3.958, 9.893], [8.782, 5.629, 11.655], [5.579, 3.964, 10.874], [1.025, 2.388, 5.796], [9.637, 4.157, 6.544], [4.038, 8.484, 6.006], [7.383, 0.137, 8.42], [5.687, 0.768, 6.611], [4.123, 9.308, 12.188], [4.284, 4.621, 11.57], [9.83, 6.424, 10.709], [10.448, 8.305, 9.086], [4.468, 1.036, 9.748], [8.095, 4.552, 10.7], [1.365, 6.654, 7.734], [8.922, 6.267, 8.165], [7.924, 8.028, 9.913], [2.458, 7.938, 10.003], [2.509, 8.99, 6.112], [0.464, 10.424, 11.995], [2.26, 10.498, 5.586], [3.008, 1.34, 10.373], [4.19, 7.248, 8.382], [8.236, 1.189, 9.288], [9.948, 6.637, 5.819], [6.011, 10.142, 7.753], [7.526, 5.428, 6.125], [3.98, 7.228, 9.976], [5.747, 3.474, 6.526], [5.417, 0.754, 13.498], [4.978, 2.168, 7.066], [7.611, 6.699, 12.116], [9.563, 4.793, 12.81], [4.911, 2.234, 8.709], [9.001, 5.64, 6.673], [6.768, 9.249, 12.092], [5.216, 6.1, 6.486], [1.629, 1.094, 8.01], [10.091, 3.293, 13.183], [0.963, 3.523, 8.173], [5.44, 10.219, 12.189], [9.262, 7.253, 9.416], [3.928, 1.009, 14.09], [2.285, 2.153, 11.688], [6.925, 7.901, 11.198], [5.445, 7.585, 10.602], [4.708, 5.14, 13.062], [1.136, 2.778, 12.874], [6.573, 4.87, 8.579], [2.074, 9.091, 7.664], [8.79, 5.662, 17.031], [5.524, 0.792, 10.949], [9.253, 2.163, 12.372], [2.844, 1.079, 12.834], [10.001, 1.034, 11.475], [6.244, 4.941, 6.972], [4.938, 7.596, 7.014], [1.471, 7.997, 8.66], [6.199, 8.6, 7.286], [1.042, 6.544, 6.135], [1.518, 5.007, 5.851], [0.704, 3.779, 6.571], [10.089, 8.865, 20.381], [5.001, 4.797, 20.987], [6.824, 6.154, 22.738], [10.324, 3.631, 22.548], [6.718, 3.795, 20.452], [8.574, 5.039, 23.03], [8.57, 8.918, 24.484], [8.608, 10.096, 20.929], [6.824, 3.63, 22.546], [8.648, 4.625, 20.842], [3.324, 6.153, 22.74], [7.384, 7.502, 18.105], [5.073, 5.04, 23.03], [1.572, -0.209, 23.016], [8.577, 6.479, 24.55], [3.462, 10.182, 14.891], [10.323, 0.91, 22.73], [3.16, 10.151, 18.931], [6.859, 5.075, 18.978], [5.279, 7.78, 20.203], [1.226, 7.384, 13.835], [5.071, 8.919, 24.488], [5.074, 6.478, 24.553], [8.357, 7.614, 20.482], [6.821, 8.882, 22.535], [5.072, 3.665, 24.499], [10.324, 6.156, 22.728], [5.071, 1.223, 24.545], [10.324, 8.885, 22.533], [6.824, 7.628, 24.121], [1.551, 5.933, 18.938], [5.134, 10.164, 20.957], [3.324, 8.88, 22.534], [8.091, 7.404, 16.301], [10.511, 3.431, 20.434], [4.622, 8.262, 17.277], [10.512, 7.156, 19.367], [1.572, 5.039, 23.029], [10.324, 7.627, 24.115], [1.574, 3.665, 24.501], [1.573, 1.222, 24.547], [7.379, 2.057, 19.978], [3.324, 7.628, 24.121], [3.322, 0.906, 22.729], [1.724, 5.944, 16.951], [1.24, 1.869, 15.303], [10.323, 2.372, 24.128], [6.823, 2.372, 24.127], [1.605, 4.8, 20.835], [1.326, 0.736, 18.978], [8.572, 3.665, 24.503], [10.196, 2.026, 19.143], [3.322, 3.629, 22.545], [2.84, 7.284, 19.518], [1.824, 8.926, 16.624], [5.072, -0.21, 23.014], [1.568, 6.478, 24.55], [6.823, 0.906, 22.732], [3.702, 9.916, 16.952], [3.448, 3.597, 20.414], [8.573, 1.223, 24.549], [3.562, 8.928, 20.419], [1.426, 9.919, 20.793], [10.164, 1.241, 16.621], [10.452, 9.769, 18.517], [1.572, 8.918, 24.487], [8.622, 6.103, 19.096], [8.573, -0.207, 23.015], [1.413, 3.341, 16.569], [8.424, 9.46, 16.112], [6.847, 9.029, 20.354], [3.323, 2.372, 24.124], [3.244, 4.675, 18.75], [3.678, 5.797, 10.65], [4.961, 2.71, 19.348], [10.32, 4.653, 18.881], [3.415, 2.297, 14.936], [6.607, 6.902, 15.037], [6.912, 10.134, 18.678], [1.939, 2.274, 20.214], [4.904, 1.086, 17.155], [6.469, 1.414, 18.369], [3.538, 7.14, 14.956], [2.181, 1.04, 17.132], [10.218, 9.858, 16.403], [10.135, 7.705, 16.027], [5.011, 6.466, 18.466], [10.035, 3.059, 14.763], [9.562, 3.416, 17.05], [4.964, 6.017, 14.778], [0.661, -0.122, 14.762], [4.808, 4.918, 16.267], [3.617, 3.071, 17.075], [7.54, 2.33, 17.207], [1.529, 7.312, 15.67], [2.042, 9.28, 12.96]]}, "run_times": ["melt and quench of 2 cells with the learned potential PET-MAD, 64 runs (168 atoms): 2,501 to 6,194 s each on 4 vCPUs (AMD EPYC, Intel Xeon).", "r²SCAN relaxation in VASP, 128 runs (168 atoms): 1,434 to 18,487 s each on 16 vCPUs (AMD EPYC, Intel Xeon).", "HSE06 single point in VASP, 4 runs (168 atoms): 1,682 to 2,807 s each on 16 vCPUs (AMD EPYC, Intel Xeon)."]}